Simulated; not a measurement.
{"formula": "C22H18N4O2", "space_group": "P-1", "property": "relaxed structure and formation energy", "method": {"name": "r²SCAN+rVV10", "program": "dft", "known_error": "On molecular and organic crystals with hydrogen in our tests, none with a Hubbard U, it put 14 formation energies 0.1 eV per atom below their measured enthalpies, and made volumes 5% too small, on average. Its competing phases and elements may have used any of our builds. Put on one zero, their energies agreed within 0.13 meV per atom in nine of ten, but about one magnetic run in fifty ended in another state."}, "notes": ["The hull is built from a list of measured and predicted phases of these elements, in the same method. Most of those were relaxed by a learned potential and then loosely by DFT, which in a few left the potential's cell as it was.", "The formation energy leaves out zero-point energy, which matters with so much hydrogen.", "The cohesive energy is relative to free atoms, and not to free molecules.", "An organic compound can lie far above the hull and still keep, since its bonds change only over high barriers.", "The groups are judged by their atoms' distances, and leave out bonds to metals.", "A label such as C1 counts that element's sites, in the structure's order.", "The formation energy is relative to graphite, H₂ molecules, O₂ molecules and N₂ molecules.", "Our list of phases has no other structure of this formula, so none was compared."], "caution": "Some of these results are doubtful; see the notes after them.", "structure": {"cell": {"a": 6.983, "b": 7.087, "c": 9.032, "alpha": 71.19, "beta": 87.95, "gamma": 85.11}, "sites": [["C", "2i", -0.0014, 0.3201, 0.2385], ["C", "2i", 0.0596, 0.2585, 0.3953], ["C", "2i", 0.0729, 0.7187, 0.4867], ["C", "2i", 0.1614, 0.153, 0.6969], ["C", "2i", 0.1879, 0.6062, 0.798], ["C", "2i", 0.264, 0.6434, 0.5273], ["C", "2i", 0.2895, 0.1224, 0.5802], ["C", "2i", 0.3206, 0.5902, 0.6803], ["C", "2i", 0.3678, 0.0068, 0.1165], ["C", "2i", 0.389, 0.837, 0.069], ["C", "2i", 0.4766, 0.1685, 0.048], ["H", "2i", 0.1014, 0.3067, 0.1491], ["H", "2i", 0.2084, 0.1128, 0.8173], ["H", "2i", 0.1822, 0.711, 0.2032], ["H", "2i", 0.234, 0.5636, 0.9183], ["H", "2i", 0.2675, 0.0117, 0.2097], ["H", "2i", 0.3634, 0.6305, 0.4353], ["H", "2i", 0.4332, 0.0522, 0.6125], ["H", "2i", 0.4682, 0.5359, 0.7123], ["H", "2i", 0.4588, 0.2982, 0.0876], ["O", "2i", 0.2832, 0.6774, 0.1326], ["N", "2i", 0.0158, 0.7695, 0.3355], ["N", "2i", 0.242, 0.1765, 0.4322]], "relaxed_in": "r²SCAN+rVV10", "before_relaxation": {"source": "a measured one from the Crystallography Open Database", "space_group": "P-1", "cell": {"a": 7.072, "b": 7.21, "c": 9.18, "alpha": 72.2, "beta": 88.52, "gamma": 85.05}, "sites": [["C", "2i", 0.0012, 0.3216, 0.2429], ["C", "2i", 0.06, 0.2595, 0.3973], ["C", "2i", 0.0717, 0.7199, 0.4883], ["C", "2i", 0.157, 0.1492, 0.695], ["C", "2i", 0.1821, 0.604, 0.7949], ["C", "2i", 0.26, 0.6426, 0.5298], ["C", "2i", 0.2858, 0.1221, 0.58], ["C", "2i", 0.314, 0.5882, 0.68], ["C", "2i", 0.3696, 0.0087, 0.1139], ["C", "2i", 0.3918, 0.8414, 0.0671], ["C", "2i", 0.4763, 0.1663, 0.0469], ["H", "2i", 0.0889, 0.3118, 0.1649], ["H", "2i", 0.199, 0.1101, 0.7982], ["H", "2i", 0.2077, 0.7118, 0.1903], ["H", "2i", 0.2208, 0.5627, 0.899], ["H", "2i", 0.2833, 0.0151, 0.195], ["H", "2i", 0.3488, 0.6286, 0.4536], ["H", "2i", 0.4092, 0.0616, 0.6105], ["H", "2i", 0.4414, 0.5392, 0.7074], ["H", "2i", 0.4589, 0.2795, 0.0815], ["O", "2i", 0.2887, 0.6824, 0.1292], ["N", "2i", 0.0183, 0.7732, 0.3369], ["N", "2i", 0.2423, 0.1766, 0.4338]]}}, "values": {"formation_energy_eV_per_atom": -0.069, "energy_above_hull_meV_per_atom": 214, "cohesive_energy_eV_per_atom": 5.21, "band_gap_eV": 1.56, "gap_is_direct": false, "least_direct_gap_eV": 1.59, "density_g_per_cm3": 1.46, "volume_Å3_per_atom": 9.16, "magnetic_order": "none", "covalent_groups_of_non_metals_per_formula_unit": {"C8H6N2": 2, "C6H6O2": 1}, "dimensions_of_bonding": 0, "is_polar": false, "nearest_neighbours_Å": {"H–O": 1.0, "C–H": 1.08, "C–N": 1.31, "C–O": 1.36}, "neighbours": {"C1, C5, C6, C8, C9 and C11": "1 H at 1.08 to 1.09 Å and 2 C at 1.37 to 1.41 Å (C–C–C 120 to 121°)", "C2 and C3": "1 N at 1.36 Å and 2 C at 1.41 to 1.43 Å", "C4 and C7": "1 H at 1.09 Å, 1 N at 1.31 Å and 1 C at 1.42 Å (N–C–C 122°)", "C10": "1 O at 1.36 Å and 2 C at 1.40 Å", "H1, H2, H4, H5, H6, H7, H8 and H9": "1 C at 1.08 to 1.09 Å", "H3": "1 O at 1.00 Å, facing 1 N at 1.76 Å (O–H···N 176°)", "O": "1 H at 1.00 Å and 1 C at 1.36 Å", "N1 and N2": "2 C at 1.31 to 1.36 Å (117° apart)"}, "lowest_mixture_of_other_formulas": [{"formula": "C", "share_of_atoms": 0.467}, {"formula": "NH3·H2O", "space_group": "Pbca", "share_of_atoms": 0.304, "formation_energy_eV_per_atom": -0.675}, {"formula": "NH3", "space_group": "P2_13", "share_of_atoms": 0.174, "formation_energy_eV_per_atom": -0.365, "structure_is_from": "the Materials Project"}, {"formula": "CH4", "space_group": "I-43m", "share_of_atoms": 0.054, "formation_energy_eV_per_atom": -0.258, "structure_is_from": "the Materials Project"}], "energy_above_that_mixture_meV_per_atom": 214}, "measured": ["Measured at 100 K: a = 7.072 Å, b = 7.210 Å, c = 9.180 Å, α = 72.20°, β = 88.52° and γ = 85.05° (Kadzewski and Gdaniec, Acta Crystallographica E, 2006; COD 2209813). The relaxed volume is 5.1% smaller. In the measured cell, the relaxed fractional coordinates put every atom but H within 0.06 Å of its measured place, and every H within 0.22 Å. A measured place of H is often rough, above all where it was found with X-rays, which hardly see H and put it too near the atom that it is bonded to.", "Measured: volume 9.65 Å³/atom (100 K, diffraction)."], "notes_on_the_results": {"notes": ["DFT reaches this structure both by itself and after a learned potential has taken the relaxation's first steps. No distortion of lower symmetry was looked for, except any that an order of spins or orbitals brings, so the crystal may be unstable against one.", "Its volume ends 5% smaller than in the measured structure from which it began. The calculation leaves out thermal and zero-point expansion.", "The strongest bonds, judged by their lengths, form separate C₈H₆N₂ and C₆H₆O₂ groups, and the shortest contact between those is H–N at 1.76 Å. Between atoms other than H it is O–N at 2.75 Å.", "No moments survive from a start with parallel spins.", "The band gap is indirect, from Γ to the zone-boundary point k = (0.5, 0, 0.5). The least direct gap lies at the zone-boundary point k = (0.5, 0, 0.5). Here k is in the reciprocal axes of the conventional cell.", "In our tests on crystals of molecules, so narrow a gap in r²SCAN+rVV10 was typically 25 to 40% narrower than HSE06's, which may itself be too narrow."]}, "run_times": {"relaxation_and_ground_state": ["The learned potential PET-MAD, first guess at the structure, which DFT may not use (46 atoms): 32 s on 4 vCPUs (AMD EPYC).", "r²SCAN+rVV10 single point, 2 runs (46 atoms, 24 k-points, spin-polarised): 9 to 10 s each on 16 vCPUs (AMD EPYC).", "r²SCAN+rVV10 relaxation, 5 runs (46 atoms): from 12 s (24 k-points, 2 steps) to 34 s (24 k-points, 15 steps) on 16 vCPUs, summing to 1.7 min.", "r²SCAN+rVV10 single point with band energies, 3 runs (46 atoms, 24 k-points): from 9 s (bands at 30 k-points) to 16 s (bands at 105 k-points) on 16 vCPUs (AMD EPYC), summing to 36 s.", "Together these used 45 vCPU-minutes."]}}